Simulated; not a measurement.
{"formula": "MgCd4Te5", "space_group": "R3m", "property": "point defect", "of": {"defect": "interstitial Cd"}, "method": {"name": "HSE06 supercell at one k-point, with the atoms held where r²SCAN+rVV10 left them after a search in PBEsol, and corrected for its size", "program": "VASP 6.6.1, with our DFT code for the band gap and the permittivities, and pydefect 0.10.1 for the correction", "known_error": "This sort of defect wasn't checked systematically, but donors' levels deeper than 0.1 eV were 0.3 eV from measured ones on average, and anion vacancies' 0.5 eV."}, "notes": ["Charges from +2 to 0 were calculated, in a supercell of 70 atoms whose images lie 12.2 Å apart. There, at one mean-value k-point, away from Γ, VASP relaxed seven defect structures with PBEsol, and then, with r²SCAN+rVV10, the best at each charge that the defect held. A relaxation stops, often at its first step in the second functional, once it is predicted to gain under 4 meV more in the first or 8 meV in the second, and that gain is counted. One that runs out of steps may have up to 50 meV left. The size correction (after Kumagai and Oba) uses a static permittivity of 9.6 to 9.8 by axis.", "Each charge's spin was chosen at a k-point that splits degenerate levels, and in PBEsol unless another came close there, so a higher one may be the true one. Only its likeliest places were calculated, so a lower one may have been missed. Only the nearest neighbours are listed, so longer bonds may be left out.", "The remaining notes are on the crystal's structure and ground state.", "The gap in r²SCAN+rVV10 is typically 20 to 30% too narrow, by our tests.", "With spin–orbit coupling a gap in r²SCAN+rVV10 is usually too narrow, so it needn't be nearer the real one than the gap without."], "caution": "Some of these results are doubtful; see the notes after them.", "structure": {"cell": {"a": 4.601, "c": 56.287}, "sites": [["Mg", "3a", 0, 0, 0], ["Cd", "3a", 0, 0, 0.1998], ["Cd", "3a", 0, 0, 0.3991], ["Cd", "3a", 0, 0, 0.6001], ["Cd", "3a", 0, 0, 0.7995], ["Te", "3a", 0, 0, 0.1496], ["Te", "3a", 0, 0, 0.3488], ["Te", "3a", 0, 0, 0.5499], ["Te", "3a", 0, 0, 0.7493], ["Te", "3a", 0, 0, 0.9504]], "relaxed_in": "r²SCAN+rVV10", "starting_structure": "a calculated one from the Alexandria database"}, "values": {"host_band_gap_eV": 1.78, "stable_charges": [2, 1, 0], "further_charges_may_be_stable": true, "transition_levels": [{"charges": "+2/+1", "above_valence_band_eV": 1.47, "below_conduction_band_eV": 0.31}, {"charges": "+1/0", "above_valence_band_eV": 1.64, "below_conduction_band_eV": 0.14}]}, "ground_state": {"method": "r²SCAN+rVV10", "program": "our DFT code", "energy_above_hull_meV_per_atom": 1, "magnetic_order": "none"}, "notes_on_the_results": {"notes": ["VASP then ran HSE06 on four of the defect's structures and on the perfect cell, with the atoms held. Those are the states that were stable in r²SCAN or might become so, and the hybrid hasn't tested any other charge. The valence-band top is the perfect cell's highest level, moved by r²SCAN's step from its k-point to the true top, and the gap of 1.8 eV is HSE06's by our DFT code. These values leave out spin–orbit coupling, which narrows the ground state's gap by 0.26 eV.", "As the Fermi level rises through the gap, the defect's charge goes from +2 to +1, then 0. (+2/+1) lies 1.47 eV above the valence-band top and 0.31 eV below the conduction-band bottom. (+1/0) lies 1.64 eV above the valence-band top and 0.14 eV below the conduction-band bottom. No negative state was found to be stable in the gap.", "Counting from the valence-band top, the study from r²SCAN+rVV10's energies, in the same gap, has (+2/+1) at 1.27 eV; (+1/0) unsettled at 1.63 eV. That study's energy at a charge of +1 isn't plain r²SCAN's, whose self-interaction tends to spread a carrier. The trapped electron's energy is taken from its orbital, as calculated in the same structure without that carrier. Not all of that study's levels are settled.", "At a charge of +2, it has 4 Te at 2.84 Å, 3 Cd at 3.36 Å and 3 Mg at 3.38 to 3.41 Å. At a charge of +1, with one unpaired electron and 34% of the atoms' spin on one Cd, it has 4 Te at 2.93 Å, 3 Cd at 3.24 to 3.30 Å and 3 Mg at 3.31 to 3.36 Å. At a charge of 0, it has 4 Te at 3.06 to 3.09 Å, 3 Cd at 3.12 to 3.22 Å and 3 Mg at 3.19 to 3.26 Å.", "With self-interaction taken out, the study in r²SCAN traps an electron 0.51 eV from the conduction-band bottom, at a charge of +1. Methods can differ by half an eV or more on such a carrier, even on one structure.", "No run was made at a negative charge, since the search stops where PBEsol shows no level of the defect's own for more electrons, so such a state isn't ruled out.", "The charge +1 is stable by only 0.08 eV, which is within this method's error, so it may not be stable at all."]}, "run_times": {"this_property": ["Our DFT code, r²SCAN single point, 2 runs (10 atoms): 10 s (25 k-points) and 19 s (128 k-points) on 4 vCPUs (AMD EPYC).", "Our DFT code, r²SCAN single point with band energies, 3 runs (10 atoms): from 15 s (25 k-points, bands at 7 k-points) to 30 s (64 k-points, bands at 4 k-points) on 4 vCPUs, summing to 71 s.", "Our DFT code, HSE06 single point (10 atoms, 49 k-points): 62 s on 16 vCPUs (AMD EPYC).", "Our DFT code, r²SCAN DFPT Γ-point phonons, permittivity and Born charges with their ground state (10 atoms, 100 k-points, further k-points of its own for the field's response): 2.1 min on 16 vCPUs (AMD EPYC).", "pydefect, finite-size charge corrections, 15 runs: 1 to 4 s each on 4 vCPUs (AMD EPYC), summing to 46 s.", "Its runs, timed or not, include those on the perfect crystal, and the semilocal search for the defect's structures."]}}